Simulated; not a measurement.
{"formula": "CaMoB3", "space_group": "P2_1/m", "property": "optical response and colour of a metal", "method": {"name": "r²SCAN", "program": "dft", "known_error": "In our tests on 21 metals, its reflectance near 633 nm missed the measured one by 4 percentage points in the median, but by 19 to 28 in copper, TiN and AuAl₂, and in an earlier test by 38 in VN."}, "notes": ["The spectrum is that of independent particles, without local fields or spin–orbit coupling. The free electrons' damping isn't calculated, but taken as 0.1 eV. The transitions between bands are smeared by 0.1 eV, and their lifetimes, which would smooth peaks and dips, are left out.", "A reflectance is a flat surface's at normal incidence, and the colour is that of its mirror reflection in daylight. They and ε are means over polarisations. The film is free-standing and has that mean ε, and the sunlight is AM1.5G. The sphere is far smaller than the wavelength, and a value for a range is a mean over photon energy.", "The lowest plasmon is taken as the first energy at which ε₁ rises through zero with an ε₂ under 2, or under 5 if that zero is sharp. The strongest peak of energy loss can lie far higher. Over 8 eV ε₁ often grazes zero, so the plasmon can be many eV wide, and another zero could have counted. Its energy hasn't been tested against measurement."], "values": {"unscreened_plasma_energy_of_free_electrons_eV": 3.18, "least_unscreened_plasma_energy_over_polarisations_eV": 2.58, "polarisation_of_plasmon_and_onset": "in the direction in which the crystal conducts best", "lowest_plasmon_eV": 19.32, "interband_onset_eV": null, "reflectance_percent": {"450 nm": 47, "550 nm": 50, "633 nm": 49, "650 nm": 50}, "permittivity_at_633_nm": {"ε1": 2.3, "ε2": 18}, "interband_ε2": {"0.5 eV": 50, "0.75 eV": 43, "1 eV": 26, "1.25 eV": 21, "1.5 eV": 21, "2 eV": 18, "3 eV": 9.9, "5 eV": 7.9}, "colour_CIELAB": {"L*": 76, "a*": -3, "b*": 3, "C*": 4}, "sunlight_absorbed_by_an_opaque_piece_percent": 47, "daylight_through_a_10_nm_film_percent": 25, "width_of_hyperbolic_range_eV": 0.0, "absorption_of_a_small_sphere_in_water_um2_per_um3": {"400 to 700 nm": 17, "700 to 1350 nm": 6.1}, "mean_interband_ε2_from_800_to_2500_nm": 31}, "structure": {"cell": {"a": 5.482, "b": 3.1, "c": 6.95, "beta": 102.84}, "sites": [["Ca", "2e", 0.1693, 0.25, 0.207], ["Mo", "2e", 0.315, 0.25, 0.7157], ["B", "2e", 0.566, 0.25, 0.033], ["B", "2e", 0.5885, 0.25, 0.5077], ["B", "2e", 0.9165, 0.25, 0.5085]], "relaxed_in": "r²SCAN", "starting_structure": "a calculated one, made by putting other elements into a structure from the Materials Project or the Crystallography Open Database and relaxing it with the learned potential PET-OMat"}, "ground_state": {"method": "r²SCAN", "program": "dft", "energy_above_hull_meV_per_atom": 4, "magnetic_order": "none"}, "notes_on_the_results": {"notes": ["The free electrons' plasma energy is 3.18 eV (3.7 along b, 3.1 along a and 2.6 perpendicular to the ab plane). The plasmon is given for light polarised in the direction in which the crystal conducts best. That polarisation's ε₁ first rises through zero at 1.03 eV, but with an ε₂ of 20 that is too damped to count as a plasmon. The lowest zero that is sharp, or has little loss, is the plasmon at 19.32 eV.", "For light polarised in the direction in which the crystal conducts best, the ε₂ of the transitions between bands is already over 1 at 0.3 eV, the lowest energy that is looked at, so no onset is given. A clear window, in which it stays under 1 just above the plasmon, is looked for only where the plasmon lies under 5 eV.", "At 633 nm, by axis, ε is −0.24 + 17i along b, 3.0 + 15i at 38° from c and 4.0 + 22i at 51° from a. Depending on the polarisation, the reflectance runs from 43 to 54%, a contrast of 10 points by the unrounded values.", "The absorption of a small sphere of it in water has no strong, clear peak between 0.5 and 5 eV, but rises to 54 μm² per μm³ by 5 eV. The sphere's plasmon needs ε₁ near −3.5 and a small ε₂.", "From 5.94 eV to 8 eV, the highest that is looked at, ε₁ is negative for one polarisation and positive for another, and that is the widest of several such stretches. But to count as hyperbolic it has to be larger in size than ε₂ in both, and no such range is 0.05 eV wide. Within that stretch it comes nearest at 7.00 eV, where ε is −1.6 + 5.9i along b and 2.0 + 6.6i at 6° from a."]}, "run_times": {"this_property": ["r²SCAN single point with independent-particle optics (10 atoms, 504 k-points, 58 empty bands): 33 min on 4 vCPUs (AMD EPYC)."]}}